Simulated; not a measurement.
{"formula": "Zn(NH3)CO3", "space_group": "Pna2_1", "property": "point defect", "of": {"defect": "N vacancy"}, "method": {"name": "r²SCAN+rVV10 supercell at one k-point, searched from several starting structures in PBEsol, corrected for its size, and set against HSE06's band edges", "program": "VASP 6.6.1, with our DFT code for the band edges and the permittivity, and pydefect 0.10.1 for the correction", "known_error": "Seven anion vacancies' levels were 0.6 eV from measured ones on average; formation energies were 0.5 eV off for Schottky and Frenkel pairs, nearly all in halides, and a like calculation of neutral oxygen vacancies was 0.8 eV off."}, "notes": ["Charges from +3 to +1 were calculated, in a supercell of 72 atoms whose images lie 9.2 Å apart. There, at one mean-value k-point, away from Γ, VASP relaxed six defect structures with PBEsol, and then, with r²SCAN+rVV10, the best at each charge that the defect held. A relaxation stops, often at its first step in the second functional, once it is predicted to gain under 4 meV more in the first or 8 meV in the second, and that gain is counted. One that runs out of steps may have up to 50 meV left. The size correction (after Kumagai and Oba) uses a static permittivity of 4.5 to 5.2 by axis.", "The remaining notes are on the crystal's structure and ground state.", "The gap in r²SCAN+rVV10 is typically 20 to 30% too narrow, by our tests."], "caution": "Some of these results are doubtful; see the notes after them.", "values": {"host_band_gap_eV": 5.8, "stable_charges": null, "transition_levels": [{"charges": "+1/0", "above_valence_band_eV": null, "below_conduction_band_eV": null}], "formation_energy_with_fermi_level_at_valence_band_top_eV": {"+1": 0.24, "0": 3.85}, "formation_energy_with_fermi_level_in_mid_gap_eV": 3.14, "growth_for_these_energies": {"chemical_potentials_from_elements_at_0_K_eV": {"N": -0.34}, "in_equilibrium_with": ["elemental C", "solid ZnO from the Materials Project", "solid ZnCO₃ from the Materials Project", "solid NH₄CH₂O₂N from the Materials Project", "solid (NH₄)₂CO₃·H₂O from OQMD"]}, "unpaired_electrons": {"+1": 0, "0": 1}, "capture_of_a_carrier": {"charge_before": 0, "captures": "hole", "zero_phonon_line_eV": 3.61, "relaxation_energy_eV": 2.36, "mean_phonon_energy_meV": 99, "huang_rhys_factor": 23.7, "classical_barrier_to_nonradiative_capture_eV": 0.17, "emission_peak_if_radiative_eV": 1.26, "emission_width_at_300_K_eV": 1.16}}, "structure": {"cell": {"a": 9.197, "b": 7.544, "c": 5.256}, "sites": [["Zn", "4a", 0.1426, 0.1825, 0], ["C", "4a", 0.122, 0.8616, 0.2578], ["O", "4a", 0.0148, 0.1065, 0.7241], ["O", "4a", 0.1606, 0.7188, 0.3731], ["O", "4a", 0.218, 0.9687, 0.1745], ["N", "4a", 0.0607, 0.3455, 0.2605], ["H", "4a", 0.0446, 0.6304, 0.7112], ["H", "4a", 0.0612, 0.2818, 0.4321], ["H", "4a", 0.11, 0.4654, 0.2861]], "relaxed_in": "r²SCAN+rVV10", "starting_structure": "a calculated one from the Materials Project"}, "ground_state": {"method": "r²SCAN+rVV10", "program": "our DFT code", "energy_above_hull_meV_per_atom": 3, "magnetic_order": "none"}, "notes_on_the_results": {"notes": ["Aligned by the mean electrostatic potential, HSE06's valence-band top lies 0.92 eV below r²SCAN+rVV10's, and its conduction-band bottom 0.55 eV above r²SCAN+rVV10's, whose gap is 4.33 eV with the supercell's settings. Unless it is said below, a deep level stays put while those edges move, so its depth changes by that edge's shift.", "At the level (+1/0) the electron is localised on and around one C (one with 3 O neighbours). Its energy is taken from the orbital that it fills, in the distorted cell with that orbital empty, since r²SCAN would spread it out, and moves with the conduction-band bottom from r²SCAN to HSE06. It isn't known whether the defect can turn negative, since no starting structure put a second electron into the first one's distortion.", "At a charge of +1, one H atom nearby moves 1.2 Å away from the site, and then has 1 O at 1.00 Å, while 2 other H atoms move 1.0 Å. At a charge of 0 the defect has the localised electron. 39% of its orbital is on one C, with 52% in all on three O nearby. The C's 3 bonds to O, of 1.24 to 1.39 Å, lengthen by between 0.06 and 0.17 Å. At one O, the angle between its two bonds closes from 133° to 120°.", "By these energies the crystal can't form from H₂, N₂ and O₂ at 1000 K and 1 bar (−0.71 eV for H, −1.03 eV for N and −1.10 eV for O), so, of the growths that its competing phases allow, the one that needs the least of those gases is taken, whether or not it is the best. These energies put the crystal 3 meV per atom above its competing phases of other formulas, which is within the functional's error, so it is taken as level with them, which narrows the chemical potentials' range or fixes them.", "At a charge of 0 the defect can capture a hole from the valence-band top, which frees 3.61 eV. The atoms then move, by 3.9 amu^½ Å in mass-weighted distance, and give 2.36 eV to phonons, so the emission peaks at 1.26 eV. Of that relaxation, 0.41 eV is the correction for the cell's size, mostly for the ions' polarisation beyond it. The motion and its forces are only those within the cell. By the forces that set off that motion, the phonons' mean energy is 99 meV, and so the Huang–Rhys factor is 24. That makes the band 1.14 eV wide at half its height in the cold, and 1.16 eV at 300 K. The two states' parabolas cross 0.17 eV up, which is the classical barrier to capture without light. Any error in HSE06's gap passes into these energies. Stiff modes rule the phonons' mean energy, so the Huang–Rhys factor is a lower bound. The hole is taken from its band's edge, though by this method it first traps itself in this crystal, by 0.72 eV, which would lower the zero-phonon line by as much. In our tests in GaN, this method's emission peaks were 0.15 to 0.9 eV too low.", "No run was made at a negative charge, since the search stops where PBEsol shows no level of the defect's own for more electrons, so such a state isn't ruled out.", "A separate search, for the crystal's doping limits, found this defect lower, with a formation energy at the valence-band top of 6.46 eV at a charge of −1. So which charges are stable isn't settled, nor is any level or energy that this undercuts. By this method an electron also traps itself in the perfect crystal, by perhaps 0.23 eV, so no more than the rest of its depth binds it to the defect.", "These numbers aren't settled, and are only for information. The charges that came out stable are +1 and 0. Counted from the valence-band top, the runs put the level (+1/0) at 3.61 eV.", "Only the nearest neighbours are listed, so longer bonds may be left out. HSE06 often makes so wide a gap too narrow, by a few tenths of an eV or, in the widest, by over 2 eV, so levels may lie further from one edge or both than is given, and one just inside the true gap may be missed. The edges' error also passes into the formation energies of charged states, and of those with a shallow or localised carrier."]}, "run_times": {"this_property": ["Our DFT code, r²SCAN single point (36 atoms, 45 k-points): 16 s on 4 vCPUs (AMD EPYC).", "Our DFT code, r²SCAN single point (36 atoms, 120 k-points): 16 s on 16 vCPUs (AMD EPYC).", "Our DFT code, r²SCAN single point with band energies (36 atoms, 45 k-points, bands at 54 k-points): 19 s on 16 vCPUs (AMD EPYC).", "Our DFT code, r²SCAN single point with band energies (36 atoms, 45 k-points, bands at 4 k-points): 25 s on 4 vCPUs (AMD EPYC).", "Our DFT code, HSE06 single point (36 atoms, 18 k-points): 58 s on 16 vCPUs (AMD EPYC).", "Our DFT code, r²SCAN single point with band energies (36 atoms, 64 k-points, bands at 4 k-points): 11 s on 16 vCPUs (AMD EPYC).", "Our DFT code, r²SCAN DFPT Γ-point phonons, permittivity and Born charges with their ground state (36 atoms, 45 k-points, further k-points of its own for the field's response): 84 s on 16 vCPUs (AMD EPYC).", "pydefect, finite-size charge corrections, 13 runs: 2 to 4 s each on 4 vCPUs (AMD EPYC), summing to 37 s.", "Its runs, timed or not, include those on the perfect crystal, and any on an element, but not those behind its hull of competing phases."]}}